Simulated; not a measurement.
{"material": "amorphous Si₃₇B₃₄P₂₉ oxide", "nominal_atomic_percent": {"B": 11.43, "O": 66.39, "P": 9.75, "Si": 12.44}, "how_its_cells_were_made": "The learned potential PET-MAD-S 1.6 cooled 6 melts of about 102 atoms (starting temperature 3800 to 4500 K) at 100 to 120 K/ps, with its pressure corrected to DFT's, to 45% of their starting temperature, and then to 300 K in a few ps. VASP, in r²SCAN+rVV10 without spin, then relaxed each glass's atoms and volume at 0 K. Springs kept the hot anions from pairing. So fast a quench leaves more disorder than a real glass has, and the composition may really crystallise or unmix.", "cell": "Number 2 of 6. One cell's values scatter about the glass's.", "atoms_in_the_cell": {"B": 12, "O": 69, "P": 10, "Si": 13}, "structure": {"method": "A learned potential's quench, last relaxed in r²SCAN+rVV10 by our DFT code.", "cubic_cell_side_angstrom": 11.141, "positions_angstrom": {"B": [[10.17, 8.94, 0.56], [3.99, 10.93, 2.41], [4.68, 1.3, 0.36], [8.76, 2.47, 10.75], [9.47, 5.12, 5.94], [7.98, 4.22, 9.32], [3.76, 3.45, 1.22], [5.32, 9.98, 6.09], [3.37, 4.75, 9.03], [5.99, 3.56, 2.52], [5.1, 1.38, 6.52], [8.99, 2.2, 8.47]], "O": [[8.59, 4.68, 5.0], [7.33, 9.93, 9.73], [6.17, 2.1, 2.7], [10.71, 4.58, 6.0], [4.19, 9.25, 6.34], [4.07, 3.69, 8.52], [5.61, 1.98, 5.12], [4.07, 0.45, 1.26], [2.4, 1.83, 4.34], [10.15, 10.55, 0.46], [5.8, 2.08, 7.61], [2.82, 2.78, 2.04], [0.4, 1.74, 2.62], [5.53, 0.05, 6.51], [8.77, 1.6, 9.69], [8.38, 8.14, 8.32], [0.18, 11.05, 4.24], [8.11, 5.63, 9.16], [4.35, 2.57, 0.21], [4.12, 6.24, 6.12], [8.66, 3.48, 8.23], [3.07, 7.84, 4.29], [0.73, 3.44, 0.14], [6.57, 6.74, 7.22], [3.21, 9.84, 2.58], [6.28, 5.94, 4.72], [7.18, 7.37, 1.15], [2.31, 7.91, 6.91], [2.08, 4.57, 9.44], [9.25, 8.53, 10.58], [4.88, 4.04, 2.0], [9.64, 10.25, 8.84], [4.92, 6.95, 11.02], [4.79, 7.74, 2.36], [7.73, 10.94, 0.99], [5.75, 4.35, 6.77], [1.06, 4.01, 3.78], [3.98, 5.98, 9.01], [8.39, 3.74, 10.64], [0.33, 8.52, 0.28], [5.71, 0.74, 10.73], [4.67, 8.39, 8.94], [10.57, 10.41, 6.66], [9.17, 1.85, 0.81], [9.56, 8.51, 1.77], [3.72, 1.6, 6.61], [8.41, 6.62, 3.29], [7.08, 4.28, 2.89], [9.85, 1.97, 4.56], [7.99, 10.72, 7.03], [2.03, 3.65, 6.21], [2.23, 7.54, 1.81], [9.67, 1.38, 7.57], [1.57, 6.04, 5.32], [7.13, 0.21, 4.06], [1.93, 9.99, 5.73], [2.53, 10.15, 8.2], [9.49, 0.32, 2.66], [6.23, 9.31, 5.25], [7.23, 9.05, 3.03], [5.65, 9.41, 0.55], [1.1, 1.23, 6.47], [8.82, 9.54, 4.84], [4.74, 0.19, 3.55], [3.06, 4.59, 0.54], [6.46, 3.9, 9.19], [9.14, 6.16, 6.78], [2.64, 7.71, 10.32], [0.99, 5.93, 0.12]], "P": [[10.53, 1.1, 3.61], [2.76, 9.42, 6.97], [4.06, 7.36, 9.77], [5.9, 1.16, 3.89], [1.66, 4.52, 10.99], [9.18, 0.34, 1.14], [5.56, 3.51, 8.05], [9.36, 11.01, 7.42], [7.45, 9.78, 4.4], [8.64, 9.19, 9.38]], "Si": [[1.7, 2.67, 3.13], [5.67, 5.9, 6.2], [7.6, 5.38, 3.95], [8.05, 6.58, 7.88], [5.65, 7.85, 1.01], [3.31, 8.24, 2.77], [6.54, 10.55, 11.03], [1.51, 7.46, 0.37], [8.2, 7.88, 2.31], [0.67, 10.99, 5.8], [1.01, 4.55, 5.32], [2.38, 2.09, 5.95], [2.8, 7.0, 5.63]]}}, "density": {"method": "The volume that VASP's r²SCAN+rVV10 gave after the learned potential's quench.", "known_error": "It was 4% from the measured density (root mean square) in 45 oxide glasses and dense films.", "g_per_cm3": 2.29}, "thermal_conductivity": {"method": "Calculated by the harmonic theory of Allen and Feldman, in r²SCAN+rVV10 without spin, by our plane-wave PAW DFT code. That relaxed the cell's atoms again at its volume, to 0.003 eV/Å, and found its force constants by perturbation theory, at 500 eV and Γ. They were interpolated to 4×4×4 wavevectors, with the long-ranged forces of the Born charges. A mode's diffusivity sums its couplings to the others by the heat flux, and we gave that sum's delta function a Gaussian's standard deviation of 1.6 meV, which is four spacings of the lower half of the modes. The modes have Bose–Einstein statistics, and the structure is frozen at every temperature. Anharmonicity, the long free paths of sound waves, any electrons' heat and a film's interfaces are left out.", "known_error": "It usually reads low, and it failed its check on films. For about 55 bulk oxide glasses at room temperature, it gave a median 0.8 of the measured value, and 0.65 to 1.1 for eight in ten. About a quarter of those were measured as diffusivities, which we multiplied by our own heat capacities. For 19 oxide and nitride films the median was 0.8 too, but that range was 0.5 to 1.6, and it predicted the changes between one laboratory's films no better than assuming none. In–Zn and In–Ga–Zn oxides read 0.45 to 0.75, and no oxide of Hf or Zr could be checked. Other temperatures are nearly unchecked, and the cold values can be much lower still, as Si₃N₄'s was at 100 K.", "at_300_k_w_per_m_k": 0.766, "along_x_y_and_z_at_300_k_w_per_m_k": [0.768, 0.874, 0.656], "by_temperature_w_per_m_k": {"100 K": 0.38, "150 K": 0.524, "200 K": 0.627, "250 K": 0.705, "300 K": 0.766, "400 K": 0.852, "500 K": 0.91, "600 K": 0.949}}, "dielectric_response": {"method": "Perturbation theory in r²SCAN+rVV10 by our DFT code, on a shifted 2×2×2 mesh, with the ions' part from the harmonic modes at Γ. One soft mode can dominate that part in a cell.", "known_error": "These weren't themselves checked against measurements. In 356 oxide cells both constants were a median 2% above those of a method in VASP, whose static constant erred by about 25% against measured oxides. That one was 1.6 to 1.8 times too high for five of nine films with much La or Zr, and only 0.4 to 0.6 of the four highest measured constants, those of Nb₂O₅, SrTa₂O₆, LaLuO₃ and a bismuth borate.", "electronic_dielectric_constant": 2.24, "static_dielectric_constant": 4.09, "mean_born_charges_e": {"B": 2.42, "O": -1.54, "P": 3.46, "Si": 3.29}}, "run_times": ["r²SCAN+rVV10 relaxation, perturbation theory with a field and Allen–Feldman sums in our DFT code (104 atoms): 676 s on 16 vCPUs (Intel Xeon)."]}